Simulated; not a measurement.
{"series": "Guests making the same hops into vacancies of amorphous Ta₄N₅, in which only the guest changes", "guest": "Ta", "host": "amorphous Ta₄N₅", "what": "One Ta atom on a site of Ta, hopping into a vacancy of that site's element beside it. A real glass needn't diffuse by vacancies, which can close up, above all when it's warm.", "method": "Plane-wave PAW DFT in our DFT code, in neutral cells at the host's own lattice, with a Gaussian smearing of 0.1 eV and no vibrational terms. r²SCAN relaxed the atoms to about 0.025 eV/Å, and ran climbing-image elastic bands to 0.06, at the one k-point (¼, ¼, ¼) and without the program's default test that a top has only one unstable direction. Its energies are single points with a search for lower electronic states, on a shifted 2×2×2 mesh, with a smooth cutoff centred on 510 eV, and are extrapolated to no smearing. PBEsol and RPBE have the same structures, scaled to the host's volume in that functional, with no relaxation or search of their own, so a very low barrier can come out negative. They start from r²SCAN's state, or for a foreign guest from V to Ni afresh, with a moment on it.", "search": "The learned potential PET-MAD-S 1.6 tried 24 random vacancies, each with up to three of its nearest like atoms. 24 stayed open at both ends of a hop with a barrier, and each took its easiest such hop. r²SCAN ran 12 of them for the host's own atom, and these are among those that it confirmed. So they aren't a fair sample of all its sites, and probably favour that atom over a guest. A guest starts from that atom's band. The potential also relaxed three bowed paths for it, and r²SCAN ran the lowest that went another way, if that was about as low. Other neighbours' hops, and the vacancy's way back round the guest, weren't tried.", "definitions": "The substitution energy is that of exchanging a host atom for the guest, with both elements as reservoirs. It and the binding count from any lower state to which the host relaxed once its atom was put back (host_settled_by_eV). A vacancy's formation energy is against its own element too. The binding is positive where the guest makes the vacancy cheaper to form. The barrier is the path's top over its start. The activation over the host's own atom is the guest's barrier, less that atom's on the same hop and less the binding. An element's reference is its crystal, relaxed in each functional: body-centred cubic Ta. A rate is (kT/h) exp(−barrier/kT), with that prefactor assumed, for a guest that is already at the start. It ignores the hop back, and so is no rate of diffusion. Neighbours lie within 0.45 Å of the sum of the two covalent radii. Charges and volumes are Bader's, and are null where the program warned of unstable basins at or beside the guest, and for Be, whose charges proved erratic. Moments are Hirshfeld's, and in a host that is otherwise no magnet a small one on the cell alone may be an artefact. atoms_near lists those within 3.6 Å of the guest, by their x, y and z from it in Å. band is at the one k-point, and gives each image's distance of the guest from its start in Å, and its energy in eV. Of the other bands, an unfinished one was usually stopped as too high, so its top is no saddle, and one to no well ends under 0.05 eV below its top. band's_warnings are the program's own codes. estimated_change_at_a_relaxed_volume_eV comes from the pressures and the bulk modulus, and isn't included in any value.", "lab_check": "This sort of host hasn't been checked. In metallic glasses, changes between guests in the main method's mean activation over the host's own atom missed those in measured activation energies of diffusion by 105% of their size.", "known_errors": "Sites differ, and one guest's barriers in one host scatter by a median 60% of their mean. A missed path leaves a barrier too high. Twice as many bowed paths from another seed moved 48 barriers by a mean of 0.000 eV (0.0% of their mean size). Going from the one k-point to the mesh moved 1309 barriers of voids and vacancies by a mean of 0.05 eV (5% of their mean size), and a 3×3×3 mesh then moved 16 voids' barriers by a mean of 0.02 eV (1% of their mean size). VASP's r²SCAN, on the same structures, differed from 23 barriers by a mean of 0.005 eV (0.5% of their mean size). The test of a top's order left 13 voids' barriers unchanged, 12 of them in metallic glasses. Three more, in trial cells of nitrides, gave no comparison, as the repeat found a lower start. No larger cell was tried.", "the_host": {"cells": "3 periodic cells with no surface, chosen from four or five for a low energy and no strong Bragg peak, though so small a cell can be partly ordered or demixed. Learned potentials quenched them from the melt (NEP89, under 1 GPa, at about 600 K/ps), with springs to keep hot anions from pairing. The learned PET-MAD-S 1.6 annealed each briefly and kept whichever of 330 or more local disturbances, swaps of unlike atoms among them, lowered it, and r²SCAN relaxed it to about zero stress. Such a glass can still settle further, and a deposited film can be more porous, less pure or crystalline.", "atoms_in_a_cell": {"N": 65, "Ta": 52}, "in_r²SCAN_without_spin": {"density_g_cm3": 12.26, "one_cell's_rough_bulk_modulus_GPa": 240, "states_at_the_Fermi_level_per_eV_and_atom": 0.22, "mean_Bader_charges_e": {"N": -1.66, "Ta": 2.08}}}, "over_the_hops": {"on_Ta_sites": {"barrier_eV": {"count": 4, "mean": {"r²SCAN": 0.91, "PBEsol": 0.95, "RPBE": 0.94}, "r²SCAN's_range": [0.24, 1.38], "r²SCAN's_standard_error": 0.28, "methods'_agreement_beyond_0.05_eV": {"on_each_member's_sign": {"agree": 4, "disagree": 0}, "on_each_pair's_order": {"agree": 5, "disagree": 0, "too_close_to_tell": 1}}}}}, "hops": [{"hop": 1, "cell": 1, "between_sites_of": "Ta", "barrier_eV": {"r²SCAN": 1.34, "PBEsol": 1.49, "RPBE": 1.34}, "end_over_start_eV": {"r²SCAN": 0.42, "PBEsol": 0.59, "RPBE": 0.5}, "vacancy's_formation_energy_with_no_guest_eV": {"PBEsol": 1.95, "RPBE": 0.97}, "log10_of_the_hop's_rate_per_s": {"100 °C": {"r²SCAN": -5.2, "PBEsol": -7.3, "RPBE": -5.2, "spread": 2.1}, "400 °C": {"r²SCAN": 3.1, "PBEsol": 2.0, "RPBE": 3.1, "spread": 1.1}}, "in_r²SCAN": {"at_the_start": {"neighbours": {"N": {"count": 6, "shortest_Å": 1.96, "mean_Å": 2.14}, "Ta": {"count": 10, "shortest_Å": 2.97, "mean_Å": 3.41}}, "charge_e": 2.54, "volume_Å³": 10.7, "moment_μB": 0.0, "atoms_near": "N -1.35 1.27 -0.67; N -0.15 -1.11 1.69; N 0.25 1.41 1.58; N 1.53 1.23 -0.85; N -1.07 -1.87 -0.61; N 1.68 -1.48 -0.73; Ta 0.41 -2.89 0.55; N -0.19 -0.35 -2.99; Ta 0.03 2.88 -1.30; Ta 0.77 0.17 3.13; Ta 2.03 2.31 0.97; Ta 1.40 1.11 -3.03; Ta 3.46 -0.01 -0.70; Ta -1.78 1.14 -2.84"}, "at_the_top": {"neighbours": {"N": {"count": 6, "shortest_Å": 1.93, "mean_Å": 2.19}, "Ta": {"count": 10, "shortest_Å": 3.14, "mean_Å": 3.45}}, "charge_e": 2.56, "volume_Å³": 11.1, "moment_μB": 0.0, "atoms_near": "N -0.86 1.42 -0.98; N 0.52 -1.31 1.53; N 0.70 1.40 1.40; N -0.41 -1.89 -0.89; N -1.90 -0.05 1.30; N 2.02 1.16 -1.07; Ta 1.20 -2.90 0.17; Ta -1.30 -1.50 2.46; N 2.50 -1.69 -1.09; Ta 1.49 0.09 2.84; Ta 0.58 2.86 -1.61; N 0.48 -0.41 -3.30; Ta 2.56 2.19 0.64; Ta -1.61 1.44 2.72; Ta -1.13 1.10 -3.14; N -1.87 2.79 1.28"}, "moving_most_across_the_top": "the guest", "at_the_end": {"neighbours": {"N": {"count": 5, "shortest_Å": 1.95, "mean_Å": 2.06}, "Ta": {"count": 10, "shortest_Å": 3.01, "mean_Å": 3.4}}, "charge_e": 2.5, "volume_Å³": 11.0, "moment_μB": 0.0}, "jump_Å": 1.82, "neighbours_left_behind": 8, "other_atoms_that_moved_over_1_Å": [], "band": [[0.0, 0.0], [0.1, 0.17], [0.3, 0.67], [0.8, 1.41], [1.1, 0.96], [1.2, 0.68], [1.3, 0.66], [1.6, 0.72], [1.8, 0.52]], "moved_with_spin": false, "rise_in_the_cell's_pressure_from_start_to_top_GPa": 0.35, "estimated_change_at_a_relaxed_volume_eV": {"barrier": 0.0}}}, {"hop": 2, "cell": 1, "between_sites_of": "Ta", "barrier_eV": {"r²SCAN": 0.24, "PBEsol": 0.23, "RPBE": 0.36}, "end_over_start_eV": {"r²SCAN": -2.0, "PBEsol": -1.9, "RPBE": -1.71}, "vacancy's_formation_energy_with_no_guest_eV": {"r²SCAN": 3.36, "PBEsol": 3.97, "RPBE": 2.84}, "log10_of_the_hop's_rate_per_s": {"100 °C": {"r²SCAN": 9.7, "PBEsol": 9.8, "RPBE": 8.1, "spread": 1.7}, "400 °C": {"r²SCAN": 11.4, "PBEsol": 11.5, "RPBE": 10.5, "spread": 1.0}}, "in_r²SCAN": {"at_the_start": {"neighbours": {"N": {"count": 5, "shortest_Å": 1.97, "mean_Å": 2.22}, "Ta": {"count": 10, "shortest_Å": 2.8, "mean_Å": 3.34}}, "charge_e": 1.81, "volume_Å³": 13.9, "moment_μB": 0.0, "atoms_near": "N 0.68 -1.83 -0.24; N 1.48 0.10 1.50; N -2.05 -0.83 0.35; N 1.43 1.77 -0.64; N -0.97 -0.16 -2.20; Ta 0.90 0.92 -2.48; Ta -2.52 1.17 0.51; Ta -2.10 -1.69 -1.49; Ta 2.27 2.04 1.24; Ta 2.11 -2.17 -1.32; N -0.41 2.57 -2.39; Ta 0.25 3.49 -0.51; Ta 0.90 -0.02 3.43; N -0.47 -1.40 3.22; N 2.02 -0.83 -2.81"}, "at_the_top": {"neighbours": {"N": {"count": 4, "shortest_Å": 1.92, "mean_Å": 2.12}, "Ta": {"count": 7, "shortest_Å": 2.98, "mean_Å": 3.26}}, "charge_e": 1.86, "volume_Å³": 14.5, "moment_μB": 0.0, "atoms_near": "N 0.56 -1.81 -0.30; N 1.51 0.74 1.24; N -2.07 -0.40 0.15; N -0.88 0.42 -2.15; Ta -2.44 1.70 0.21; N -0.40 -0.72 2.88; Ta 0.95 1.43 -2.46; Ta 2.10 -1.58 -1.48; Ta -2.15 -1.12 -1.84; N 1.73 2.61 -0.90; Ta 0.98 0.68 3.24; Ta 3.39 -0.13 1.13; N -1.30 -2.87 -1.73"}, "moving_most_across_the_top": "the guest", "at_the_end": {"neighbours": {"N": {"count": 5, "shortest_Å": 1.93, "mean_Å": 2.05}, "Ta": {"count": 7, "shortest_Å": 3.01, "mean_Å": 3.33}}, "charge_e": 2.52, "volume_Å³": 11.1, "moment_μB": 0.0}, "jump_Å": 2.82, "neighbours_left_behind": 10, "other_atoms_that_moved_over_1_Å": [], "band": [[0.0, 0.0], [0.7, 0.19], [1.2, -0.53], [1.6, -0.97], [1.7, -1.12], [1.9, -0.82], [2.7, -1.73], [2.9, -2.05], [2.8, -2.08]], "band's_warnings": ["neb_end_point"], "moved_with_spin": false, "rise_in_the_cell's_pressure_from_start_to_top_GPa": -1.02, "estimated_change_at_a_relaxed_volume_eV": {"barrier": 0.0}}}, {"hop": 3, "cell": 3, "between_sites_of": "Ta", "barrier_eV": {"r²SCAN": 0.69, "PBEsol": 0.67, "RPBE": 0.8}, "end_over_start_eV": {"r²SCAN": -0.66, "PBEsol": -0.53, "RPBE": -0.44}, "vacancy's_formation_energy_with_no_guest_eV": {"r²SCAN": 1.88, "PBEsol": 2.37, "RPBE": 1.44}, "log10_of_the_hop's_rate_per_s": {"100 °C": {"r²SCAN": 3.6, "PBEsol": 3.8, "RPBE": 2.1, "spread": 1.7}, "400 °C": {"r²SCAN": 8.0, "PBEsol": 8.1, "RPBE": 7.2, "spread": 0.9}}, "in_r²SCAN": {"at_the_start": {"neighbours": {"N": {"count": 5, "shortest_Å": 1.95, "mean_Å": 2.08}, "Ta": {"count": 8, "shortest_Å": 2.86, "mean_Å": 3.26}}, "charge_e": 2.27, "volume_Å³": 11.6, "moment_μB": 0.0, "atoms_near": "N 1.15 0.01 -1.58; N -0.02 1.49 1.34; N 1.20 -0.74 1.46; N -0.84 -1.98 0.01; N -1.05 1.51 -1.30; Ta -2.57 -1.04 0.68; Ta 0.38 -2.52 1.58; Ta 0.55 0.29 3.00; Ta 0.10 0.99 -2.96; Ta -2.76 1.47 -0.22; N 2.68 2.11 0.33; N -2.82 0.84 1.86; Ta 2.02 -1.53 -2.47"}, "at_the_top": {"neighbours": {"N": {"count": 6, "shortest_Å": 1.94, "mean_Å": 2.21}, "Ta": {"count": 8, "shortest_Å": 2.99, "mean_Å": 3.32}}, "charge_e": 2.44, "volume_Å³": 11.6, "moment_μB": 0.1, "cell's_moment_μB": 0.2, "atoms_near": "N 0.73 -0.12 -1.80; N 0.73 -0.99 1.52; N -0.73 1.23 1.34; N -1.59 1.26 -1.32; N 1.78 1.66 0.27; N -1.36 -2.12 -0.03; Ta -0.12 0.06 2.99; Ta -0.21 -2.72 1.52; Ta -0.53 0.77 -3.05; Ta 0.63 2.69 1.78; N 2.67 -1.68 -0.99; Ta -3.06 -1.29 0.62; Ta 1.44 -1.79 -2.57; Ta -3.32 1.22 -0.28"}, "moving_most_across_the_top": "the guest", "at_the_end": {"neighbours": {"N": {"count": 5, "shortest_Å": 1.9, "mean_Å": 2.03}, "Ta": {"count": 8, "shortest_Å": 3.06, "mean_Å": 3.38}}, "charge_e": 2.6, "volume_Å³": 10.8, "moment_μB": 0.0}, "jump_Å": 1.85, "neighbours_left_behind": 5, "other_atoms_that_moved_over_1_Å": [], "band": [[0.0, 0.0], [0.1, 0.09], [0.4, 0.46], [0.7, 0.73], [1.1, 0.29], [1.3, 0.07], [1.6, -0.29], [1.8, -0.58], [1.9, -0.67]], "moved_with_spin": false, "rise_in_the_cell's_pressure_from_start_to_top_GPa": -0.76, "estimated_change_at_a_relaxed_volume_eV": {"barrier": -0.01}}}, {"hop": 4, "cell": 3, "between_sites_of": "Ta", "barrier_eV": {"r²SCAN": 1.38, "PBEsol": 1.4, "RPBE": 1.28}, "end_over_start_eV": {"r²SCAN": -1.02, "PBEsol": -1.0, "RPBE": -0.92}, "vacancy's_formation_energy_with_no_guest_eV": {"r²SCAN": 1.38, "PBEsol": 1.85, "RPBE": 1.02}, "log10_of_the_hop's_rate_per_s": {"100 °C": {"r²SCAN": -5.8, "PBEsol": -6.0, "RPBE": -4.4, "spread": 1.6}, "400 °C": {"r²SCAN": 2.8, "PBEsol": 2.7, "RPBE": 3.6, "spread": 0.9}}, "in_r²SCAN": {"at_the_start": {"neighbours": {"N": {"count": 6, "shortest_Å": 2.07, "mean_Å": 2.18}, "Ta": {"count": 9, "shortest_Å": 2.92, "mean_Å": 3.25}}, "charge_e": 2.22, "volume_Å³": 11.5, "moment_μB": 0.0, "atoms_near": "N 1.92 -0.17 0.73; N -0.31 -1.65 1.30; N -0.58 0.77 1.90; N -2.05 -0.02 -0.66; N 1.14 1.75 -0.72; N 0.64 -0.46 -2.25; Ta -2.45 1.30 0.91; Ta -1.67 -2.44 -0.10; Ta 2.60 0.03 -1.41; Ta 1.18 0.03 2.83; Ta -1.40 -0.40 -2.73; N 0.02 -2.98 -1.17; Ta -1.73 -0.87 2.69; Ta 2.67 1.87 0.91"}, "at_the_top": {"neighbours": {"N": {"count": 6, "shortest_Å": 2.0, "mean_Å": 2.2}, "Ta": {"count": 7, "shortest_Å": 2.76, "mean_Å": 3.18}}, "charge_e": 2.29, "volume_Å³": 11.2, "moment_μB": 0.0, "atoms_near": "N -0.65 -1.73 -0.76; N 1.23 1.13 1.11; N -0.97 -0.50 1.79; N 0.04 0.78 -1.97; N 2.01 -0.68 -0.89; N -2.41 1.16 -0.24; Ta -2.49 -1.13 0.35; Ta 2.08 1.41 -1.19; Ta 0.61 -1.30 -2.38; Ta -2.12 0.81 -2.33; N 0.94 3.07 -0.59; Ta 0.43 1.20 3.10; N 1.27 -2.54 1.95; N -1.37 1.98 2.52; Ta 3.01 0.35 1.87"}, "moving_most_across_the_top": "the guest", "at_the_end": {"neighbours": {"N": {"count": 6, "shortest_Å": 1.98, "mean_Å": 2.17}, "Ta": {"count": 9, "shortest_Å": 2.97, "mean_Å": 3.29}}, "charge_e": 2.42, "volume_Å³": 10.7, "moment_μB": 0.0}, "jump_Å": 2.52, "neighbours_left_behind": 9, "other_atoms_that_moved_over_1_Å": [], "band": [[0.0, 0.0], [0.2, 0.12], [0.6, 0.47], [0.8, 0.63], [1.1, 0.91], [1.4, 1.46], [1.9, 1.02], [2.4, -0.52], [2.5, -0.94]], "moved_with_spin": false, "rise_in_the_cell's_pressure_from_start_to_top_GPa": 0.6, "estimated_change_at_a_relaxed_volume_eV": {"barrier": 0.0}}}], "run_times": ["r²SCAN relaxations and elastic bands in our DFT code, for a hop into a vacancy, 4 runs (116 atoms): 47 to 61 s each on one H200.", "searches for lower electronic states, and single points in r²SCAN, PBEsol and RPBE, in our DFT code, 5 runs (116 to 117 atoms): 42 to 170 s each on one H200.", "r²SCAN relaxation of an element's crystal in our DFT code (1 atoms): 11 s on 8 vCPUs (AMD EPYC).", "PBEsol relaxation of an element's crystal in our DFT code (1 atoms): 8 s on 8 vCPUs (AMD EPYC).", "RPBE relaxation of an element's crystal in our DFT code (1 atoms): 9 s on 8 vCPUs (AMD EPYC).", "searches for lower electronic states, and single points in r²SCAN, PBEsol and RPBE, in our DFT code, 2 runs (117 atoms): 46 to 49 s each on one H100."]}